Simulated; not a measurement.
{"formula": "CaYCuS3", "space_group": "Pnma", "property": "band gap", "method": {"name": "HSE06, without phonons or spin–orbit coupling, but for the values that name the coupling", "program": "dft", "known_error": "In our tests on 80 compounds of Cu or Ag, HSE06 missed the measured gap by 0.35 eV on average, and was usually too narrow."}, "structure": {"cell": {"a": 10.252, "b": 3.847, "c": 12.556}, "sites": [["Ca", "4c", 0.2144, 0.25, 0.0006], ["Y", "4c", 0.4795, 0.25, 0.2376], ["Cu", "4c", 0.2698, 0.25, 0.7266], ["S", "4c", 0.1035, 0.25, 0.6033], ["S", "4c", 0.236, 0.25, 0.3345], ["S", "4c", 0.4507, 0.25, 0.6159]], "relaxed_in": "r²SCAN", "starting_structure": "a calculated one from the Open Quantum Materials Database"}, "values": {"band_gap_eV": 2.24, "gap_type": "direct", "valence_top_at": "Γ", "conduction_bottom_at": "Γ", "least_direct_gap_eV": 2.24, "band_gap_with_spin_orbit_eV": 2.24}, "ground_state": {"method": "r²SCAN", "program": "dft", "energy_above_hull_meV_per_atom": 0, "band_gap_eV": 1.52, "magnetic_order": "none"}, "notes_on_the_results": {"notes": ["Spin–orbit coupling doesn't change the gap in r²SCAN on this structure, and so is taken not to change HSE06's."]}, "run_times": {"this_property": ["HSE06 single point with band energies (24 atoms, 24 k-points, bands at 4 k-points): 34 s on 32 vCPUs (AMD EPYC).", "r²SCAN+SOC single point with band energies (24 atoms, 20 k-points, with a search for the band edges over many further k-points): 36 s on 16 vCPUs (AMD EPYC).", "Together these used 28 vCPU-minutes.", "Of these, the runs added for a study of the band edges with spin–orbit coupling (methods run: r²SCAN+SOC) used 9.6 vCPU-minutes.", "A calculation may also rest on runs that weren't added for it."]}}